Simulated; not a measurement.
{"formula": "Ni5Ge3", "space_group": "C2/c", "property": "electron–phonon coupling and superconductivity", "method": {"name": "Harmonic phonons and their coupling to the electrons by linear response in PBEsol, without spin–orbit coupling, and then the isotropic Eliashberg equations, with an assumed μ* of 0.13, the conventional value (arXiv:cond-mat/9604124), which we take at the phonons' root mean square energy", "program": "dft", "known_error": "In our tests on 33 superconductors, which were without spin–orbit coupling, it missed the measured transition temperatures by a factor of about two on average, and 19 values of λ that are inferred from experiment by a factor of 1.4."}, "notes": ["The mesh of phonons stands for a supercell 12 Å wide. The electrons' smearing of 0.4 eV, with which the phonons were calculated, can hide a weak charge-density wave. For the sums over the Fermi surface, the phonons and their coupling were interpolated onto a much denser mesh.", "The anisotropic transition temperature is from equations that let the gap vary over the Fermi surface, and follow the density of states away from the Fermi level.", "A transition temperature of zero means that none was found down to 0.1 K.", "It's in PBEsol since the DFT code's linear response in r²SCAN could have outlasted the time that we give a run."], "caution": "Some of these results are doubtful; see the notes after them.", "structure": {"cell": {"a": 10.726, "b": 6.675, "c": 6.307, "beta": 120.93}, "sites": [["Ni", "4c", 0.25, 0.25, 0], ["Ni", "8f", 0.0729, 0.2437, 0.1455], ["Ni", "8f", 0.174, 0.4136, 0.5859], ["Ge", "4e", 0, 0.6033, 0.25], ["Ge", "8f", 0.1509, 0.0663, 0.5488]], "relaxed_in": "r²SCAN", "starting_structure": "a calculated one from the Materials Project"}, "values": {"electron_phonon_coupling_lambda": 0.36, "lambda_by_the_element_that_moves": {"Ni": 0.22, "Ge": 0.14}, "three_lowest_branches_share_of_lambda_percent": 23, "most_strongly_coupled_share_of_the_zone_that_gives_half_of_lambda_percent": 44, "superconducting_temperature_K": 0.0, "superconducting_temperature_at_other_mu_star_K": {"0.10": 0.28, "0.16": 0}, "superconducting_temperature_anisotropic_K": 0.13, "sommerfeld_coefficient_with_phonon_enhancement_mJ_per_K2_per_mol_of_formula_units": 16, "states_of_both_spins_at_fermi_level_per_eV_per_atom": 0.62, "plasma_energy_eV": 3.5, "root_mean_square_fermi_speed_1e6_m_per_s": 0.3, "coupling_weighted_logarithmic_mean_phonon_energy_meV": 14, "coupling_weighted_root_mean_square_phonon_energy_meV": 18, "lambda_times_mean_square_phonon_energy_meV2": 120, "phonon_energy_below_which_half_of_lambda_lies_meV": 14, "highest_phonon_energy_meV": 40}, "ground_state": {"method": "r²SCAN", "program": "dft", "energy_above_hull_meV_per_atom": 0, "magnetic_order": "none"}, "notes_on_the_results": {"notes": ["The values aren't for the structure given, but for the one to which it relaxes again in PBEsol, where its volume is 1.0% smaller.", "The density of states is averaged over much less than 0.1 eV, and a mean over that range differs from it.", "With an eighth of the points on the mesh for the Fermi surface, λ comes out 1% higher. The full mesh's density of states is within 3% of the converged one. The phonons' own mesh wasn't refined. The phonons were calculated directly at none of the wavevectors that would double the primitive cell, so an instability there could be missed.", "The remaining notes are on the crystal's structure and ground state.", "The crystal's relaxation began in space group C2 with 16 atoms in the primitive cell, and ended within 0.03 Å of the higher symmetry of space group C2/c."]}, "run_times": {"this_property": ["PBEsol single point (16 atoms, 48 k-points): 13 s on 4 vCPUs (AMD EPYC).", "PBEsol single point (16 atoms, 480 k-points): 21 s on 16 vCPUs (AMD EPYC).", "PBEsol relaxation (16 atoms, 192 k-points, 5 steps): 18 s on 16 vCPUs (AMD EPYC).", "PBEsol DFPT electron–phonon coupling with its ground state, Boltzmann resistivity and Eliashberg equations (16 atoms, 243 k-points, 9-point q-mesh, 4,608-point fine k- and q-mesh): 12 h on 60 vCPUs (Intel Xeon).", "Together these used 702 vCPU-hours."]}}